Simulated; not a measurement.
{"formula": "AgIn3P2Se2", "space_group": "P-4m2", "property": "surface energy and band edges", "of": {"face": "(1 1 4)", "termination": "AgIn3P2Se2, with AgIn3P2Se2 at 2.12 Å beneath it as cut"}, "method": {"name": "r²SCAN+rVV10 on a slab, with HSE06 for the band edges that are marked so", "program": "dft", "known_error": "In our tests on ten faces, ionisation energies were on average 0.4 eV off in HSE06 and 0.8 in r²SCAN, and up to 1.1 and 1.7 too low (MgO), and seven faces' affinities 0.3 and 0.4 eV off on average, and up to 0.9 and 1.2; the surface energy is untested."}, "notes": ["Those differ slightly, which adds to the error of any difference between the runs, and can by itself fail a check.", "The cut breaks 4.0 In–P (2.55 Å), 2.0 Ag–Se (2.63 Å) and 2.0 In–Se (2.61 Å) bonds per nm², for the two new faces together.", "The slab is bare and stoichiometric. A learned potential (PET-OMat) chose its cut and starting positions, from which r²SCAN+rVV10 relaxed it, with its middle held. A reconstruction may have been missed.", "The remaining notes are on the crystal's structure and ground state.", "r²SCAN+rVV10 puts Cu's and Ag's filled d levels too high, so such a compound's gap is typically 0.6 to 1.1 eV too narrow, and can close."], "structure": {"cell": {"a": 4.175, "c": 12.172}, "sites": [["Ag", "1a", 0, 0, 0], ["In", "1d", 0, 0, 0.5], ["In", "2f", 0.5, 0.5, 0.2597], ["P", "2g", 0, 0.5, 0.3795], ["Se", "2g", 0, 0.5, 0.8686]], "relaxed_in": "r²SCAN+rVV10", "starting_structure": "a calculated one, made by putting other elements into a structure from the Materials Project or the Crystallography Open Database and relaxing it with the learned potential PET-OMat", "slab": {"atoms": 64, "thickness_A": 17.0, "surface_cell": {"a": 5.9, "b": 16.96, "gamma": 90.0}}}, "values": {"surface_energy_J_per_m2": 0.64, "ionisation_energy_eV": 5.3, "electron_affinity_eV": 4.87, "ionisation_energy_hse06_eV": 5.61, "electron_affinity_hse06_eV": 4.67, "gap_at_face_eV": 0.44, "tensile_surface_stress_averaged_over_directions_N_per_m": 0.5, "outer_atoms_move_out_from_slab_middle_A": {"In": {"least": -0.59, "greatest": -0.47}, "Se": {"least": 0.09, "greatest": 0.45}, "P": 0.19, "Ag": -0.58}}, "ground_state": {"method": "r²SCAN+rVV10", "program": "dft", "energy_above_hull_meV_per_atom": 12, "magnetic_order": "none"}, "run_times": {"this_property": ["The learned potential PET-OMat, first guess at the structure, which DFT may not use (8 atoms): 6 s on 4 vCPUs (Intel Xeon).", "The learned potential PET-OMat, screening and relaxations of candidate slabs, 2 runs (at most 128 atoms): 34 s (1 face) and 3.3 min (14 faces) on 16 vCPUs (Intel Xeon).", "r²SCAN+rVV10 relaxation in a fixed cell, 4 runs (cell with vacuum): from 13 s (16 atoms, 16 k-points, 5 steps) to 2.1 min (64 atoms, 8 k-points, 6 steps) on 16 vCPUs (AMD EPYC), summing to 3.8 min.", "r²SCAN+rVV10 single point, 4 runs: from 17 s (16 atoms, 9 k-points, cell with vacuum) to 35 s (8 atoms, 160 k-points) on 4 vCPUs (AMD EPYC), summing to 98 s.", "r²SCAN+rVV10 single point, 4 runs (cell with vacuum): from 16 s (32 atoms, 25 k-points) to 77 s (64 atoms, 10 k-points) on 16 vCPUs (AMD EPYC), summing to 2.6 min.", "r²SCAN+rVV10 single point with band energies, 2 runs (cell with vacuum): 29 s (32 atoms, 25 k-points, bands at 17 k-points) and 2.8 min (64 atoms, 10 k-points, bands at 18 k-points) on 16 vCPUs (AMD EPYC).", "r²SCAN+rVV10 single point with band energies (8 atoms, 147 k-points, bands at 1 k-point): 14 s on 4 vCPUs (AMD EPYC).", "HSE06 single point (8 atoms, 147 k-points): 34 s on 16 vCPUs (AMD EPYC).", "HSE06 single point, 3 runs: from 56 s (8 atoms, 147 k-points) to 36 min (40 atoms, 3 k-points, cell with vacuum) on 16 vCPUs (AMD EPYC), summing to 38 min.", "Together these used 14 vCPU-hours.", "These runs were for 2 cuts of its faces together."]}}